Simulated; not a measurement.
{"formula": "Sr3Au4In2Ga2", "space_group": "P-3m1", "property": "Mössbauer parameters", "of": {"nucleus": "197Au"}, "method": {"name": "r²SCAN", "program": "dft", "known_error": "Those of linear gold(I) were 11 to 38% too small, and those of square-planar gold(III) up to 1.9 mm/s off, most of all where the measured one is near zero."}, "notes": ["Spin–orbit coupling is left out, which can move the gradients at and beside Au and In. In our tests it moved some heavy elements' by next to nothing, and Bi's in Bi₂Se₃ by over half.", "The line was fitted to shifts from −1.47 to +2.45 mm/s, so one outside that range may be further off."], "values": {"sites": {"Au1": {"isomer_shift_mm_per_s": null, "quadrupole_splitting_mm_per_s": 3.87, "Vzz_1e21_V_per_m2": 36.5, "asymmetry": 0, "Vzz_axis": "along c"}, "Au2": {"isomer_shift_mm_per_s": null, "quadrupole_splitting_mm_per_s": 0.53, "Vzz_1e21_V_per_m2": 5.04, "asymmetry": 0, "Vzz_axis": "along c (towards a neighbouring In)"}}}, "structure": {"cell": {"a": 4.621, "c": 15.337}, "sites": [["Sr", "1a", 0, 0, 0], ["Sr", "2c", 0, 0, 0.2667], ["Au", "2d", "1/3", "2/3", 0.1316], ["Au", "2d", "1/3", "2/3", 0.6162], ["In", "2d", "1/3", "2/3", 0.4339], ["Ga", "2d", "1/3", "2/3", 0.8633]], "relaxed_in": "r²SCAN", "starting_structure": "a calculated one from the Alexandria database"}, "ground_state": {"method": "r²SCAN", "program": "dft", "energy_above_hull_meV_per_atom": 67, "magnetic_order": "none"}, "notes_on_the_results": {"notes": ["The parameters are for atoms at rest. Velocities are for the γ ray of 77.3 keV. The splitting has the sign of eQVzz, for the ground level's tabulated quadrupole moment Q of +547 mb (Stone, IAEA, INDC(NDS)-0833, 2021). A site's number counts its element's sites in the structure's order.", "At Au1 the isomer shift comes out as +5.09 mm/s.", "At Au2 the isomer shift comes out as +5.75 mm/s.", "By Löwdin's projections in the DFT code, Au1's d orbitals hold 9.61 electrons, and dxy + dx²−y² − (dxz + dyz)/2 − dz² is −0.06, with z along the axis of Vzz; Au2's d orbitals hold 9.65 electrons, and dxy + dx²−y² − (dxz + dyz)/2 − dz² is +0.01, with z along the axis of Vzz. These counts move charge from anions to cations, so they compare only between sites with like neighbours, and to about 0.03 electron. A positive imbalance makes Vzz more positive, but uneven p orbitals, which aren't counted, often outweigh it.", "The isomer shift is against a source in Pt, from the density at the nucleus by a straight line that is fitted to the measured shifts of 12 sites. It misses those by nearly a fifth of their range, so the shift isn't given as a value."]}, "run_times": {"this_property": ["r²SCAN single point with electric field gradients (11 atoms, 960 k-points): 2.2 min on 4 vCPUs (Intel Xeon).", "r²SCAN single point with electric field gradients on a coarser k-mesh as a check (11 atoms, 432 k-points): 42 s on 4 vCPUs (Intel Xeon).", "r²SCAN single point (11 atoms, 432 k-points): 45 s on 4 vCPUs (AMD EPYC).", "Together these used 15 vCPU-minutes."]}}